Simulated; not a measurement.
{"material": "amorphous Fe₈₄B₁₀Ni₆", "nominal_atomic_percent": {"B": 10.0, "Fe": 84.0, "Ni": 6.0}, "how_its_cells_were_made": "The learned potential PET-OMat-S 1.0 cooled 4 melts of about 100 atoms (starting temperature 2400 to 2600 K) at 66 to 73 K/ps, with its pressure corrected to DFT's, to 45% of their starting temperature, and then to 300 K in a few ps. VASP, in r²SCAN at one k-point, with collinear spin from a ferromagnetic start, then relaxed each glass's atoms and volume at 0 K. So fast a quench leaves more disorder than a real glass has, and the composition may really crystallise or unmix.", "cell": "Number 1 of 4. One cell's values scatter about the glass's.", "atoms_in_the_cell": {"B": 10, "Fe": 84, "Ni": 6}, "structure": {"method": "A learned potential's quench, relaxed in r²SCAN by VASP.", "cubic_cell_side_angstrom": 10.416, "positions_angstrom": {"B": [[8.32, 1.63, 2.09], [4.06, 7.95, 9.98], [7.29, 9.35, 3.49], [1.78, 2.75, 7.07], [5.4, 1.42, 3.63], [7.85, 10.4, 6.83], [0.35, 6.31, 5.84], [6.82, 6.56, 2.36], [9.74, 5.36, 7.07], [4.81, 4.67, 8.73]], "Fe": [[1.37, 4.8, 6.91], [6.83, 4.77, 9.54], [6.8, 8.52, 7.04], [2.84, 3.68, 8.69], [7.01, 0.48, 8.87], [7.78, 3.54, 5.11], [5.86, 7.25, 0.52], [1.61, 5.74, 9.34], [10.07, 3.04, 7.18], [6.3, 7.57, 4.54], [0.21, 8.63, 5.37], [9.16, 8.88, 7.49], [4.64, 3.61, 3.76], [6.41, 6.22, 6.48], [2.52, 1.77, 0.51], [3.56, 8.22, 1.49], [8.08, 6.34, 0.59], [7.46, 8.62, 9.45], [1.68, 8.42, 3.28], [2.96, 9.85, 10.03], [9.7, 4.84, 9.21], [7.46, 0.91, 4.5], [1.84, 1.3, 8.66], [6.2, 4.63, 1.52], [8.7, 6.78, 5.74], [8.6, 0.64, 0.3], [6.52, 5.25, 4.1], [8.22, 6.58, 8.29], [2.74, 9.48, 5.33], [8.54, 5.11, 2.83], [3.17, 3.64, 5.72], [1.12, 0.41, 4.0], [2.32, 5.16, 4.1], [0.21, 6.53, 3.72], [4.38, 5.84, 5.14], [5.3, 4.21, 6.68], [2.24, 2.39, 2.94], [0.1, 1.64, 1.69], [9.26, 10.19, 3.05], [1.4, 3.95, 0.58], [5.44, 6.74, 8.61], [9.56, 0.83, 5.64], [8.48, 7.54, 3.32], [0.1, 2.43, 9.78], [2.9, 7.81, 8.25], [6.64, 0.43, 2.29], [7.73, 1.98, 6.9], [8.26, 2.73, 9.12], [4.65, 2.0, 1.78], [2.09, 6.29, 1.91], [7.88, 4.41, 7.28], [3.83, 7.87, 3.99], [1.06, 9.36, 8.04], [5.14, 9.12, 8.71], [0.35, 7.07, 7.77], [8.22, 9.12, 5.23], [9.89, 4.6, 5.05], [4.5, 1.14, 9.37], [1.65, 7.88, 10.41], [10.26, 8.27, 1.74], [5.69, 8.52, 2.52], [3.74, 10.32, 2.82], [9.55, 0.7, 8.27], [8.83, 3.5, 1.02], [3.56, 5.73, 7.44], [3.83, 1.99, 7.21], [4.6, 3.45, 10.35], [3.36, 10.11, 7.51], [1.03, 2.78, 5.03], [5.94, 2.73, 8.36], [3.83, 5.87, 10.34], [9.4, 2.46, 3.65], [0.41, 10.28, 10.24], [5.43, 9.94, 0.53], [4.68, 6.17, 2.61], [5.69, 2.28, 5.46], [7.82, 8.77, 1.37], [3.37, 4.2, 1.86], [10.33, 5.88, 1.01], [3.53, 1.3, 4.77], [5.67, 0.34, 6.88], [5.42, 9.88, 4.63], [1.36, 0.8, 6.43], [0.51, 4.2, 2.78]], "Ni": [[9.73, 7.93, 9.81], [1.62, 10.17, 1.74], [4.54, 8.06, 6.41], [6.91, 2.83, 2.95], [2.18, 7.15, 5.8], [6.67, 2.21, 0.46]]}}, "density": {"method": "The volume that VASP's r²SCAN gave after the learned potential's quench.", "known_error": "Against 31 measured amorphous metals it was 3% high on average, and its root-mean-square error in a change was 9%.", "g_per_cm3": 7.57}}